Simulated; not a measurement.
{"formula": "Sr2IrO4", "space_group": "I4_1/acd", "property": "relaxed structure and formation energy", "method": {"name": "r²SCAN", "program": "Our DFT code, and our DFT code for spin–orbit coupling, in r²SCAN's locally collinear form", "known_error": "On oxides and halides in our tests, it missed measured formation enthalpies by 0.07 eV per atom and volumes by 1% on average. Its competing phases and elements may have used one too. Put on one zero, their energies agreed within 0.13 meV per atom in nine of ten, but about one magnetic run in fifty ended in another state."}, "notes": ["A learned potential took the relaxation's first steps, and DFT finished it. No distortion of lower symmetry was looked for, except any that an order of spins or orbitals brings, so the crystal may be unstable against one.", "The values with spin–orbit coupling rest on a further run, with no atom moved and the spins started along c. All the others leave it out. In our tests on six compounds, our DFT code and VASP differed by 0.01 eV per atom on average in the coupling's effect on the formation energy.", "The hull is built from a list of measured and predicted phases of these elements, in the same method. Most of those were relaxed by a learned potential and then loosely by DFT, which in a few left the potential's cell as it was.", "In our tests the cohesive energies of 22 transition metals missed by 0.4 eV per atom on average, and a compound carries its elements' errors in proportion.", "The states at the Fermi level are averaged over about 0.1 eV.", "A label such as O1 counts that element's sites, in the structure's order.", "The formation energy is relative to fcc Sr (ferromagnetic in r²SCAN, unlike the real metal; the moments lower that metal by about 8 meV per Sr atom), fcc Ir and O₂ molecules.", "Without a U, r²SCAN can turn an insulating oxide or halide with moments into a metal.", "The magnetic orders were compared without spin–orbit coupling, which is strong on Ir, and can change which is lowest.", "r²SCAN can give a metal moments that are too large, or that the real one lacks, and can choose the wrong order."], "caution": "Some of these results are doubtful; see the notes after them.", "structure": {"origin_choice": 2, "cell": {"a": 5.475, "c": 25.923}, "sites": [["Sr", "16d", 0, 0.25, 0.0504], ["Ir", "8a", 0, 0.25, 0.375], ["O", "16d", 0, 0.25, 0.2952], ["O", "16f", 0.1963, 0.4463, 0.125]], "relaxed_in": "r²SCAN", "before_relaxation": {"source": "a measured one from the Crystallography Open Database", "space_group": "I4_1/acd", "origin_choice": 2, "cell": {"a": 5.493, "c": 25.777}, "sites": [["Sr", "16d", 0, 0.25, 0.0507], ["Ir", "8a", 0, 0.25, 0.375], ["O", "16d", 0, 0.25, 0.2905], ["O", "16f", 0.1937, 0.4437, 0.125]]}}, "values": {"formation_energy_eV_per_atom": -2.192, "energy_above_hull_meV_per_atom": 7, "cohesive_energy_eV_per_atom": 5.35, "band_gap_eV": 0.0, "states_at_fermi_level_per_eV_per_atom": 0.33, "unenhanced_sommerfeld_coefficient_mJ_per_K2_per_mol_of_atoms": 0.78, "density_g_per_cm3": 7.38, "volume_Å3_per_atom": 13.88, "magnetic_order": "ferromagnetic", "kind_of_order_is_decided_in_this_method": false, "net_moment_μB_per_formula_unit": 1.0, "formation_energy_with_spin_orbit_eV_per_atom": -2.214, "band_gap_with_spin_orbit_eV": 0.0, "states_at_fermi_level_with_spin_orbit_per_eV_per_atom": 0.31, "dimensions_of_bonding": 3, "is_polar": false, "nearest_neighbours_Å": {"Ir–O": 1.98, "Sr–O": 2.46}, "neighbours": {"Sr": "7 O (2 at 2.46, 1 at 2.48 and 4 at 2.74 Å) [2 more O at 3.05 Å]", "Ir": "6 O (4 at 1.98 and 2 at 2.07 Å) [IrO₆ octahedron]", "O1": "1 Ir at 2.07 Å and 5 Sr (1 at 2.48 and 4 at 2.74 Å)", "O2": "2 Ir at 1.98 Å (156° apart) and 2 Sr at 2.46 Å"}, "shortest_distances_of_other_pairs_Å": {"Sr–Ir": 3.35, "Sr–Sr": 3.78, "Ir–Ir": 3.87}, "lowest_mixture_of_other_formulas": [{"formula": "Sr7Ir4O15", "space_group": "P2_1", "share_of_atoms": 0.825, "formation_energy_eV_per_atom": -2.135, "structure_is_by_analogy": true}, {"formula": "Sr4IrO6", "space_group": "R-3c", "share_of_atoms": 0.175, "formation_energy_eV_per_atom": -2.502, "structure_is_from": "the Materials Project"}], "energy_above_that_mixture_meV_per_atom": 7}, "measured": ["Measured at an unlisted temperature: a = 5.493 Å and c = 25.777 Å (Rao et al., Journal of Physics and Chemistry of Solids 61, 1989, 2000; COD 1521812). The relaxed volume is 0.1% smaller. In the measured cell, the relaxed fractional coordinates put every atom within 0.13 Å of its measured place.", "The measured optical gap is 0.41 eV, for light polarised in the basal plane, a linearly extrapolated onset of absorption, at 10 K, by reflectance spectroscopy, on a single crystal, taken here to be of the form with space group I4_1/acd (Moon et al., arXiv:0910.4377, 2009).", "The measured magnetic order is antiferromagnetic, with k = (1, 1, 1), at 4 K, by neutron diffraction, on a single crystal (Ye et al., arXiv:1302.2890, 2013).", "The measured ordered moment of its Ir atoms is 0.208 μB, at 4 K, by neutron diffraction, on a single crystal (Ye et al., arXiv:1302.2890, 2013).", "The measured Néel temperature is 240 K, by neutron diffraction, on an array of single crystals (Calder et al., arXiv:1808.10861, 2018).", "The measured direction of the moments is along a, for the antiferromagnetic component of a canted order, at 90 K, by resonant magnetic x-ray scattering, on a single crystal (Boseggia et al., arXiv:1212.5912, 2012).", "The measured top of the magnon band is about 200 meV, by resonant inelastic x-ray scattering (quoted by Bertinshaw et al., arXiv:1902.04185, 2019).", "The measured bulk modulus is 162 GPa, at 20 K, by x-ray diffraction under pressure, on a powder (Samanta et al., arXiv:1912.07330, 2019).", "The measured pressure of the first change of structure is 40.6 GPa, to an orthorhombic Pbca phase, at 300 K, by synchrotron x-ray diffraction, on a powder (Chen et al., arXiv:1910.10291, 2019).", "The measured hyperfine field of its Ir atoms is 24.2 T, at 15 K, by nuclear forward scattering, on single crystals (Alexeev, thesis, 2017).", "A real order can be non-collinear, or repeat over a longer distance than any of the few arrangements that are calculated.", "An ordered moment that is measured by neutrons includes the orbital part, and in an antiferromagnet is lowered by zero-point fluctuations of the spins, while a calculated one is the spin within a sphere.", "Measured: Sommerfeld coefficient 1 mJ/(K²·mol of atoms) (single crystal, fit of C(T) over 10-50 K, specific heat).", "Measured: band gap 0.7 eV (layered perovskite, K2NiF4 type, 77 K, scanning tunnelling spectroscopy).", "Measured: band gap 0.24 eV.", "Measured: band gap 0.62 eV (charge gap, approximate).", "Measured: saturation moment per atom 0.02 μB (weak ferromagnetic net moment from canted spins).", "Measured: saturation moment per atom 0.0071 μB (polycrystal, 5 K, weak ferromagnet, value at 70 kOe, magnetometry).", "Measured: volume 13.89 Å³/atom (diffraction)."], "notes_on_the_results": {"notes": ["Through its 7 O, Sr shares edges with 9 Sr and 4 Ir, and corners with 4 Sr and 1 Ir. Through its 6 O, Ir shares edges with 8 Sr, and corners with 2 Sr and 4 Ir (Ir–O–Ir 156°).", "Another structure of this formula, one from the Materials Project in space group I4/mmm, lies 19 meV per atom above the crystal.", "The relaxed crystal is itself among the listed phases, one from the Materials Project, and the Materials Project or the COD lists a sample in its space group.", "The magnetic order is undecided, since the lowest states are too close to rank with confidence.", "The Ir ions lie on a symmetry axis and, by a rough count from the net moment, may have their d level partly filled. Uniform strains that split it led to no clearly lower state, but no run started from a Jahn–Teller distortion that alternates from ion to ion. So r²SCAN could have missed a gap that needs such a distortion, or an order of the orbitals or charges.", "Its Fermi level lies about 0.7 eV below a gap of about 0.8 eV, with 4 holes between them for every 28 atoms.", "Spin–orbit coupling takes its largest spin moment from 0.46 to 0.21 μB.", "The run with the coupling was started afresh, and also from larger moments. The starts ended within 0.1 meV per atom of each other, and the first is given.", "With spin–orbit coupling, Ir's spin density can point many ways within each atom, and r²SCAN has no unique form for that. The run with it takes the locally collinear form, which follows the spin's direction at each point. The gap and Ir's spin can depend strongly on that choice, and on the code. The projected form, which is our DFT code's default and takes only the spin along one axis, tends to give narrower gaps, and the multicollinear form wider ones. None is known to be the most accurate. We haven't tested this form's energies or densities of states against another code."]}, "run_times": {"relaxation_and_ground_state": ["Our DFT code, r²SCAN single point, 8 runs (28 atoms): from 10 s (25 k-points, spin-polarised) to 49 s (243 k-points, spin-polarised) on 4 vCPUs, summing to 3.7 min.", "Our DFT code, r²SCAN single point, 7 runs (spin-polarised): from 9 s (28 atoms, 72 k-points, light settings) to 77 s (56 atoms, 128 k-points) on 16 vCPUs, summing to 3.9 min.", "Our DFT code, r²SCAN single point, 2 runs (spin-polarised): 4 s (28 atoms, 256 k-points) and 4 s (56 atoms, 36 k-points, light settings) on one H100 GPU.", "Our DFT code, r²SCAN relaxation, 2 runs (28 atoms, 100 k-points, spin-polarised): 75 s (5 steps) and 2.0 min (7 steps) on 4 vCPUs.", "Our DFT code, r²SCAN relaxation, 2 runs (28 atoms, 256 k-points, spin-polarised, 4 steps): 73 s to 1.8 min each on 16 vCPUs (Intel Xeon).", "Our DFT code, r²SCAN relaxation (56 atoms, 128 k-points, spin-polarised, 6 steps): 7 s on one H100 GPU.", "Our DFT code, r²SCAN single point, 2 runs (28 atoms, 72 k-points, spin-polarised, light settings): 25 to 48 s each on 16 vCPUs.", "Our DFT code, r²SCAN single point, 5 runs (28 atoms, spin-polarised, light settings): from 59 s (72 k-points) to 4.5 min (64 k-points) on 4 vCPUs (AMD EPYC), summing to 10 min.", "Our DFT code, r²SCAN single point with band energies (28 atoms, 256 k-points, bands at 65 k-points, spin-polarised): 4 s on one H100 GPU.", "Our DFT code, r²SCAN single point with band energies (28 atoms, 256 k-points, bands at 3 k-points, spin-polarised): 91 s on 4 vCPUs (AMD EPYC).", "Our DFT code, r²SCAN single point (28 atoms, 64 k-points, with the density of states on a finer mesh, spin-polarised): 93 s on 16 vCPUs (Intel Xeon).", "Our DFT code, r²SCAN+SOC single point, 2 runs (28 atoms, 64 k-points, with the density of states on a finer mesh): 2.7 min each on 16 vCPUs (Intel Xeon).", "Together these used 5.3 vCPU-hours and 19 s of an H100."]}}